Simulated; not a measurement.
{"formula": "BaPt2Ga4", "space_group": "Immm", "property": "relaxed structure and formation energy", "method": {"name": "r²SCAN", "program": "our DFT code", "known_error": "On alloys and other crystals with few anions or none in our tests, it missed measured formation enthalpies by 0.05 eV per atom and volumes by 1.5% on average. Its competing phases and elements may have used any of our builds. Put on one zero, their energies agreed within 0.13 meV per atom in nine of ten, but about one magnetic run in fifty ended in another state."}, "notes": ["A learned potential took the relaxation's first steps, and DFT finished it. No distortion of lower symmetry was looked for, except any that an order of spins or orbitals brings, so the crystal may be unstable against one.", "The values with spin–orbit coupling rest on a further run, with no atom moved. All the others leave it out. In our tests on six compounds, our DFT code and VASP differed by 0.01 eV per atom on average in the coupling's effect on the formation energy.", "The hull is built from a list of measured and predicted phases of these elements, in the same method. Most of those were relaxed by a learned potential and then loosely by DFT, which in a few left the potential's cell as it was.", "In our tests the cohesive energies of 22 transition metals missed by 0.4 eV per atom on average, and a compound carries its elements' errors in proportion.", "The states at the Fermi level are averaged over about 0.1 eV.", "The formation energy is relative to bcc Ba, fcc Pt and α-Ga."], "structure": {"cell": {"a": 4.44, "b": 6.908, "c": 8.781}, "sites": [["Ba", "2a", 0, 0, 0], ["Pt", "4j", 0.5, 0, 0.3245], ["Ga", "8l", 0, 0.1977, 0.3521]], "relaxed_in": "r²SCAN", "before_relaxation": {"source": "a calculated one from the Alexandria database", "space_group": "Immm", "cell": {"a": 4.508, "b": 6.928, "c": 8.843}, "sites": [["Ba", "2a", 0, 0, 0], ["Pt", "4j", 0.5, 0, 0.329], ["Ga", "8l", 0, 0.1994, 0.3521]]}}, "values": {"formation_energy_eV_per_atom": -0.745, "energy_above_hull_meV_per_atom": 15, "cohesive_energy_eV_per_atom": 4.28, "band_gap_eV": 0.0, "states_at_fermi_level_per_eV_per_atom": 0.33, "unenhanced_sommerfeld_coefficient_mJ_per_K2_per_mol_of_atoms": 0.79, "density_g_per_cm3": 9.94, "volume_Å3_per_atom": 19.24, "magnetic_order": "none", "formation_energy_with_spin_orbit_eV_per_atom": -0.728, "band_gap_with_spin_orbit_eV": 0.0, "states_at_fermi_level_with_spin_orbit_per_eV_per_atom": 0.33, "dimensions_of_bonding": 3, "is_polar": false, "nearest_neighbours_Å": {"Ga–Ga": 2.6, "Pt–Ga": 2.6, "Ba–Ga": 3.31}, "neighbours": {"Ba": "12 Ga (8 at 3.31 and 4 at 3.38 Å) and 8 Pt (4 at 3.61 and 4 at 3.78 Å)", "Pt": "6 Ga (2 at 2.60 and 4 at 2.62 Å), 1 Pt at 3.08 Å and 4 Ba (2 at 3.61 and 2 at 3.78 Å)", "Ga": "4 Ga (1 at 2.60, 1 at 2.73 and 2 at 2.94 Å), 3 Pt (1 at 2.60 and 2 at 2.62 Å) and 3 Ba (2 at 3.31 and 1 at 3.38 Å)"}, "lowest_mixture_of_other_formulas": [{"formula": "BaPt2Ga5", "space_group": "Immm", "share_of_atoms": 0.762, "formation_energy_eV_per_atom": -0.696, "structure_is_from": "Alexandria"}, {"formula": "BaPt2Ga2", "space_group": "P2_1/c", "share_of_atoms": 0.238, "formation_energy_eV_per_atom": -0.92, "structure_is_from": "the Materials Project"}], "energy_above_that_mixture_meV_per_atom": 4}, "notes_on_the_results": {"notes": ["The crystal lies 15 meV per atom above another structure of this formula, one built by analogy with a form of NdPt₂Ga₄, in space group Pnma. That structure has a formation energy of −0.760 eV per atom and 19.9 Å³ per atom, and is listed with 28 atoms in its primitive cell. On its own mesh of k-points, that structure's gap is zero in r²SCAN.", "The relaxed crystal is itself among the listed phases, one from Alexandria.", "No moments survive from a start with parallel spins."]}, "run_times": {"relaxation_and_ground_state": ["The learned potential PET-MAD, first guess at the structure, which DFT may not use (7 atoms): 12 s on 4 vCPUs (AMD EPYC).", "Our DFT code, r²SCAN single point, 4 runs (7 atoms): from 8 s (256 k-points, light settings) to 16 s (720 k-points) on 4 vCPUs (AMD EPYC), summing to 46 s.", "Our DFT code, r²SCAN relaxation (7 atoms, 288 k-points, 6 steps): 9 s on 16 vCPUs (AMD EPYC).", "Our DFT code, r²SCAN single point with band energies (7 atoms, 360 k-points, bands at 286 k-points): 13 s on 16 vCPUs (AMD EPYC).", "Our DFT code, r²SCAN single point with density of states (7 atoms, 256 k-points, 2,048-point k-mesh for the density of states): 9 s on 16 vCPUs (AMD EPYC).", "Our DFT code, r²SCAN+SOC single point with density of states (7 atoms, 256 k-points, 2,048-point k-mesh for the density of states): 43 s on 16 vCPUs (AMD EPYC).", "Together these used 24 vCPU-minutes."]}}